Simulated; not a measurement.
{"formula": "Ag3Hg2In3Te8", "space_group": "P-4", "property": "Seebeck coefficient against doping and temperature", "of": {"carriers": "electrons"}, "method": {"name": "Boltzmann equation at a constant relaxation time, on r²SCAN's bands with spin–orbit coupling and without rVV10", "program": "The DFT code and BoltzTraP2 26.3.1", "known_error": "In our tests on six undoped semimetals at 300 K, it had the wrong sign in four, and missed the measured coefficients by 9 to 177 μV/K. In later tests with the DFT code on ScAs and WSi₂, whose bands overlap by over 1 eV, it had the right signs, and missed their small coefficients by up to 7 μV/K. In our tests on 18 doped crystals with gaps under 1 eV in r²SCAN, it missed 76 measured coefficients by 24 μV/K in the median, and nine in ten by under 100. Our checks add no k-points between the lines that a note describes, so a value can occasionally be off by several times what they show, above all where many bands cross near an edge, as in a supercell."}, "notes": ["The undoped values hang on the gap, and the coefficient above all on the assumption that electrons and holes have the same relaxation time.", "Each mass is that of one parabolic band with as many electrons and the same conductivity or Seebeck coefficient. Those are of the electrons alone, and count the undoped crystal's own among them.", "The values without an axis are for grains of all orientations side by side.", "While one sign of carrier conducts, the coefficient depends on how the relaxation time changes with energy, and not on its length. The second set of values has scattering in proportion to the density of states, which in doped crystals missed measurements by more, nearly always falling short, and sometimes had the wrong sign.", "Doping only moves the Fermi level in the static crystal's bands, which is crude at 10²¹ per cm³. Phonon drag and polarons are left out, and whether the crystal can be so doped or so heated isn't calculated.", "The remaining notes are on the crystal's structure and ground state.", "The ground state's band edges weren't searched for again with spin–orbit coupling, so its gap with that may be too wide. The ground state's two gaps alone don't show whether spin–orbit coupling has inverted the bands.", "r²SCAN+rVV10 puts Cu's and Ag's filled d levels too high, so such a compound's gap is typically 0.6 to 1.1 eV too narrow, and can close.", "With spin–orbit coupling a gap in r²SCAN+rVV10 is usually too narrow, unless the bands are inverted, so it needn't be nearer the real one than the gap without."], "caution": "Some of these results are doubtful; see the notes after them.", "structure": {"cell": {"a": 6.488, "c": 12.83}, "sites": [["Ag", "1a", 0, 0, 0], ["Ag", "2g", 0, 0.5, 0.2454], ["Hg", "1b", 0, 0, 0.5], ["Hg", "1d", 0.5, 0.5, 0.5], ["In", "1c", 0.5, 0.5, 0], ["In", "2g", 0, 0.5, 0.7504], ["Te", "4h", 0.2463, 0.2478, 0.1237], ["Te", "4h", 0.2452, 0.747, 0.3711]], "relaxed_in": "r²SCAN+rVV10", "starting_structure": "a calculated one from the Materials Project"}, "values": {"net_doping_per_cm3": [1e+18, 1e+19, 1e+20, 1e+21], "seebeck_coefficient_microvolt_per_K": {"300 K": [-96, -43, null, null], "600 K": [-121, -89, null, null], "900 K": [-99, -126, null, null]}, "seebeck_coefficient_with_scattering_by_density_of_states_microvolt_per_K": {"300 K": [-21, 1, null, null], "600 K": [-54, -1, null, null], "900 K": [-50, -14, null, null]}, "seebeck_coefficient_by_axis_microvolt_per_K": {"a": {"300 K": [-97, -43, null, null], "600 K": [-122, -90, null, null], "900 K": [-98, -127, null, null]}, "c": {"300 K": [null, -42, null, null], "600 K": [-119, -88, null, null], "900 K": [-99, -124, null, null]}}, "conductivity_over_relaxation_time_1e18_per_ohm_m_s": {"300 K": [0.55, 2.8, null, null], "600 K": [0.73, 2.6, null, null], "900 K": [1.4, 2.5, null, null]}, "conductivity_over_relaxation_time_by_axis_1e18_per_ohm_m_s": {"a": {"300 K": [0.54, 2.8, null, null], "600 K": [0.71, 2.6, null, null], "900 K": [1.4, 2.5, null, null]}, "c": {"300 K": [0.59, 2.9, null, null], "600 K": [0.76, 2.7, null, null], "900 K": [1.5, 2.6, null, null]}}, "undoped_seebeck_coefficient_microvolt_per_K": {"300 K": -160, "600 K": -102, "900 K": -88}, "undoped_seebeck_coefficient_with_scattering_by_density_of_states_microvolt_per_K": {"300 K": -142, "600 K": -73, "900 K": -55}, "undoped_seebeck_coefficient_by_axis_microvolt_per_K": {"a": {"300 K": -161, "600 K": -102, "900 K": -87}, "c": {"300 K": null, "600 K": -102, "900 K": -88}}, "undoped_conductivity_over_relaxation_time_1e18_per_ohm_m_s": {"300 K": 0.098, "600 K": 0.57, "900 K": 1.3}, "undoped_conductivity_over_relaxation_time_by_axis_1e18_per_ohm_m_s": {"a": {"300 K": 0.095, "600 K": 0.56, "900 K": 1.3}, "c": {"300 K": null, "600 K": 0.6, "900 K": 1.4}}, "undoped_carriers_of_each_sign_per_cm3": {"300 K": 1.2e+17, "600 K": 1.2e+18, "900 K": 4e+18}, "fermi_level_above_the_conduction_band_bottom_eV": {"300 K": [0.1, 0.29, null, null], "600 K": [0.1, 0.27, null, null], "900 K": [0.13, 0.24, null, null]}, "conductivity_mass_in_electron_masses": {"300 K": [0.051, 0.1, null, null], "600 K": [0.069, 0.11, null, null], "900 K": [0.1, 0.12, null, null]}, "seebeck_mass_in_electron_masses": {"300 K": [0.034, 0.066, null, null], "600 K": [0.046, 0.074, null, null], "900 K": [0.07, 0.09, null, null]}, "highest_power_factor_over_relaxation_time_1e10_W_per_m_K2_s": {"300 K": 1.2, "600 K": 4.3, "900 K": 9.3}, "doping_at_that_power_factor_per_cm3": {"300 K": 5e+19, "600 K": 6e+19, "900 K": 7e+19}, "seebeck_coefficient_at_that_power_factor_microvolt_per_K": {"300 K": -38, "600 K": -71, "900 K": -100}, "with_a_coefficient_of_at_least_100_microvolt_per_K": {"highest_power_factor_over_relaxation_time_1e10_W_per_m_K2_s": {"300 K": 0.51, "600 K": 1.9}, "doping_at_that_power_factor_per_cm3": {"300 K": 9e+17, "600 K": 6e+18}, "seebeck_coefficient_at_that_power_factor_microvolt_per_K": {"300 K": -101, "600 K": -100}}, "gap_of_these_bands_eV": 0.1}, "ground_state": {"method": "r²SCAN+rVV10", "program": "dft", "energy_above_hull_meV_per_atom": 3, "magnetic_order": "none"}, "notes_on_the_results": {"notes": ["The undoped crystal's own electrons and holes change the coefficient by 10 μV/K or more up to 10¹⁸ per cm³ at 600 K and up to 10¹⁹ at 900 K, and the second set's often at heavier doping and lower temperature too. Those values hang on the gap, and on giving electrons and holes the same relaxation time. r²SCAN usually makes a gap too narrow. HSE06 gives these bands a gap of 0.48 eV.", "The bands have a gap of 0.10 eV, against a gap of 0.30 eV without spin–orbit coupling. A narrow gap or an overlap can change much with the method, and these results with it.", "The sums count the calculated bands' states within 1.2 eV of the band edges, with BoltzTraP2's limit on the Fermi function's argument (fd._FD_XMAX) set to 60. For the second set, our script finds the mean squared velocity at each energy in bins of 0.005 meV, on up to eight randomly shifted k-meshes.", "BoltzTraP2 interpolated the bands from 437 k-points that symmetry leaves distinct, and misses further points near the edges by about 1 meV. The crystal's lattice planes lie up to 12.8 Å apart, so each k-point near a band edge was put on a line of 16 across the zone, at right angles to those planes. As a check, the sums were repeated with lines of half as many, and with a Fourier series that is smoother from one line to the next, and on a coarser mesh of the interpolated bands, each time with other random shifts. That changes the given tables of Seebeck coefficients and conductivities by 4% or less, with a coefficient's size taken as at least 86 μV/K and at most 500. Any that it changes by over 5%, or doesn't give, is null, as is an axis's coefficient wherever its conductivity is. So is any mass or power factor that rests on one, or itself changes by over 10%, or whose best doping isn't settled.", "A Seebeck coefficient is also null where the Fermi level would lie over 0.5 eV beyond the gap, which wasn't calculated.", "The highest power factor is sought among the dopings of 10¹⁷ to 10²¹ per cm³ that give the coefficient the carriers' own sign, and leave the Fermi level within 0.5 eV of the gap. At 300, 600 and 900 K it is still rising at one of those limits. At 300 and 600 K its coefficient is under 100 μV/K in size, so the carriers' own conduction of heat would leave a poor thermoelectric."]}, "run_times": {"this_property": ["r²SCAN single point, 2 runs (16 atoms): 17 s (16 k-points) and 35 s (64 k-points) on 4 vCPUs (Intel Xeon).", "r²SCAN single point with band energies, 3 runs (16 atoms, 64 k-points): from 25 s (bands at 3 k-points) to 2.4 min (bands at 54 k-points) on 4 vCPUs (Intel Xeon), summing to 3.8 min.", "r²SCAN+SOC single point with band energies, 4 runs (16 atoms, 75 k-points): from 41 s (bands at 15 k-points) to 2.3 min (bands at 70 k-points) on 16 vCPUs, summing to 5.3 min.", "r²SCAN+SOC single point with band energies, 3 runs (16 atoms, 75 k-points): from 6.1 min to 7.7 min (both of those: bands at 110 k-points) on 16 vCPUs (Intel Xeon), summing to 21 min.", "BoltzTraP2, band interpolation and Boltzmann transport, 4 runs (16 atoms, 20 bands): from 14 s to 34 s (both of those: 437 irreducible k-points) on 4 vCPUs (AMD EPYC), summing to 82 s.", "Together these used 7.4 vCPU-hours."]}}